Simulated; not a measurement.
{"formula": "Pt5AlP", "space_group": "P4/mmm", "property": "electron–phonon coupling and superconductivity", "method": {"name": "Harmonic phonons and their coupling to the electrons by linear response in PBEsol, with spin–orbit coupling, and then the isotropic Eliashberg equations, with an assumed μ* of 0.13, the conventional value (arXiv:cond-mat/9604124), which we take at the phonons' root mean square energy", "program": "dft", "known_error": "In our tests on 11 heavy superconductors it gave 0.4 to 3.4 times the measured transition temperatures, and typically 0.8 times."}, "notes": ["The mesh of phonons stands for a supercell 12 Å wide. The electrons' smearing of 0.4 eV, with which the phonons were calculated, can hide a weak charge-density wave. For the sums over the Fermi surface, the phonons and their coupling were interpolated onto a much denser mesh.", "A transition temperature of zero means that none was found down to 0.1 K.", "It's in PBEsol since we don't run r²SCAN's linear response with spin–orbit coupling."], "caution": "Some of these results are doubtful; see the notes after them.", "structure": {"cell": {"a": 3.915, "c": 6.829}, "sites": [["Pt", "1a", 0, 0, 0], ["Pt", "4i", 0, 0.5, 0.2874], ["Al", "1c", 0.5, 0.5, 0], ["P", "1b", 0, 0, 0.5]], "relaxed_in": "r²SCAN", "starting_structure": "a calculated one from the Materials Project"}, "values": {"electron_phonon_coupling_lambda": 0.14, "lambda_by_the_element_that_moves": {"Pt": 0.12, "Al": 0.01, "P": 0.01}, "three_lowest_branches_share_of_lambda_percent": 38, "most_strongly_coupled_share_of_the_zone_that_gives_half_of_lambda_percent": 27, "superconducting_temperature_K": 0.0, "superconducting_temperature_at_other_mu_star_K": {"0.10": 0, "0.16": 0}, "superconducting_temperature_anisotropic_K": 0.0, "sommerfeld_coefficient_with_phonon_enhancement_mJ_per_K2_per_mol_of_formula_units": 2.3, "states_of_both_spins_at_fermi_level_per_eV_per_atom": 0.12, "plasma_energy_eV": 2.8, "root_mean_square_fermi_speed_1e6_m_per_s": 0.61, "coupling_weighted_logarithmic_mean_phonon_energy_meV": 10, "coupling_weighted_root_mean_square_phonon_energy_meV": 17, "lambda_times_mean_square_phonon_energy_meV2": 39, "phonon_energy_below_which_half_of_lambda_lies_meV": 9.6, "highest_phonon_energy_meV": 45}, "ground_state": {"method": "r²SCAN", "program": "dft", "energy_above_hull_meV_per_atom": 0, "magnetic_order": "none"}, "notes_on_the_results": {"notes": ["The values aren't for the structure given, but for the one to which it relaxes again in PBEsol without spin–orbit coupling, where its volume is 1.2% smaller.", "With an eighth of the points on the mesh for the Fermi surface, λ comes out within 1%. The full mesh's density of states is within 3% of the converged one. The phonons' own mesh wasn't refined. At q = (0.5, 0, 0), q = (0.5, 0, 0.5), q = (0.5, 0.5, 0) and q = (0.5, 0.5, 0.5) in the reciprocal axes of the cell that is given, where a distortion would double the primitive cell, the phonons are merely interpolated, so an instability there could be missed."]}, "run_times": {"this_property": ["PBEsol single point, 2 runs (7 atoms): 4 s (96 k-points) and 9 s (810 k-points) on 4 vCPUs (Intel Xeon).", "PBEsol relaxation (7 atoms, 384 k-points, 5 steps): 12 s on 4 vCPUs (Intel Xeon).", "PBEsol+SOC DFPT electron–phonon coupling with its ground state, Boltzmann resistivity and Eliashberg equations (7 atoms, 486 k-points, 18-point q-mesh, 9,216-point fine k- and q-mesh): 19 min on 60 vCPUs (Intel Xeon).", "Together these used 19 vCPU-hours."]}}